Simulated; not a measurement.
{"formula": "NaPdNpSe3", "space_group": "P2_1/m", "property": "altermagnetism and spin splitting", "method": {"name": "r²SCAN+rVV10", "program": "dft", "known_error": "Its classing of a given order agreed with a second analysis for all 137 antiferromagnets in our tests, so it is as sure as the calculated order and structure."}, "notes": ["These values belong to the calculated collinear order, which may well not be the real one, and another order would have others.", "The values leave out spin–orbit coupling.", "The remaining notes are on the crystal's structure and ground state.", "A partly filled 5f shell has several states in r²SCAN, and a calculation can end in one that is up to 0.1 eV per atom above the lowest, with another gap and another ranking of the magnetic orders.", "The moments on neptunium are the spins alone, without the orbital moment, which opposes the spin and is usually as large or larger. The real moments on neptunium, and their order, may be quite different, or they may vanish.", "r²SCAN puts the filled 5f levels of neptunium too high and the empty ones too low, which can close a gap.", "r²SCAN+rVV10 can give a metal moments that are too large, or that the real one lacks, and can choose the wrong order."], "structure": {"cell": {"a": 8.11, "b": 4.168, "c": 9.079, "beta": 102.68}, "sites": [["Na", "2e", 0.1863, 0.25, 0.2284], ["Pd", "2e", 0.0976, 0.25, 0.5685], ["Np", "2e", 0.6837, 0.25, 0.1645], ["Se", "2e", 0.0935, 0.25, 0.8622], ["Se", "2e", 0.5652, 0.25, 0.84], ["Se", "2e", 0.7647, 0.25, 0.4811]], "relaxed_in": "r²SCAN+rVV10", "starting_structure": "a calculated one from the Alexandria database"}, "values": {"is_altermagnet": false, "largest_spin_moment_within_a_sphere_μB": 3.14}, "ground_state": {"method": "r²SCAN+rVV10", "program": "dft", "energy_above_hull_meV_per_atom": 96, "magnetic_order": "antiferromagnetic"}, "notes_on_the_results": {"notes": ["In the calculated order, spins are parallel out to 7.28 Å, and opposed in all of the Np–Np pairs at 7.35 Å and in all at 7.63 Å. The real crystal's pattern can be another.", "It isn't an altermagnet, since a translation takes one spin's atoms to the other's, which makes the two spins' bands the same at every k-point. None of the orders that were searched is one.", "The remaining notes are on the crystal's structure and ground state.", "Spin–orbit coupling takes the ground state's density of states at the Fermi level from 0.26 to 0.14 per eV per atom."]}}